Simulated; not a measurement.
{"formula": "Sr2SnRuO6", "space_group": "Fm-3m", "property": "altermagnetism and spin splitting", "method": {"name": "r²SCAN", "program": "dft", "known_error": "Its classing of a given order agreed with a second analysis for all 137 antiferromagnets in our tests, so it is as sure as the calculated order and structure."}, "notes": ["These values belong to the calculated collinear order, which may well not be the real one, and another order would have others.", "The values leave out spin–orbit coupling.", "The remaining notes are on the crystal's structure and ground state.", "Without a U, r²SCAN can turn an insulating oxide or halide with moments into a metal.", "The magnetic orders were compared without spin–orbit coupling, which is strong on Ru, and can change which is lowest.", "r²SCAN can give a metal moments that are too large, or that the real one lacks, and can choose the wrong order."], "caution": "The crystal's structure or ground state is in some doubt; see the notes after the results.", "structure": {"cell": {"a": 8.012}, "sites": [["Sr", "8c", 0.25, 0.25, 0.25], ["Sn", "4a", 0, 0, 0], ["Ru", "4b", 0.5, 0.5, 0.5], ["O", "24e", 0.2524, 0, 0]], "relaxed_in": "r²SCAN", "starting_structure": "a calculated one from the Alexandria database"}, "values": {"is_altermagnet": false, "largest_spin_moment_within_a_sphere_μB": 1.08}, "ground_state": {"method": "r²SCAN", "program": "dft", "energy_above_hull_meV_per_atom": 76, "magnetic_order": "antiferromagnetic"}, "notes_on_the_results": {"notes": ["In the calculated order, spins are opposed in 2/3 of the Ru–Ru pairs at 5.67 Å and in none at 8.01 Å. The real crystal's pattern can be another.", "It isn't an altermagnet, since a translation takes one spin's atoms to the other's, which makes the two spins' bands the same at every k-point. None of the orders that were searched is one.", "The remaining notes are on the crystal's structure and ground state.", "In its magnetic order, a distortion strains the crystal by up to 1.2% and shifts atoms by up to 0.03 Å, which is averaged out in the structure that is given.", "Spin–orbit coupling takes the ground state's density of states at the Fermi level from 0.06 to 0.09 per eV per atom."]}}